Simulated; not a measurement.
{"formula": "HfNbTe4", "space_group": "P-3m1", "property": "plasma frequency and Fermi velocity", "method": {"name": "r²SCAN+rVV10", "program": "The DFT code and BoltzTraP2 26.3.1", "known_error": "In our tests on 28 metals, its plasma frequencies missed the measured ones by 13% in the median and were mostly too high, most of all in the magnets Fe and FeSn, at 1.7 and 2.6 times the measured."}, "notes": ["BoltzTraP2 interpolated the bands from 388 irreducible k-points. The sums over the Fermi surface are at 300 K, without spin–orbit coupling. The plasma frequency is Drude's, unscreened. All electrons are taken to have one mean free path λ, which isn't calculated. Correlations that make electrons heavier are left out.", "These are the figures of the magnetic order that is given, and can change much with that order."], "caution": "The crystal's structure or ground state is in some doubt; see the notes after the results.", "values": {"plasma_frequency_eV": 2.76, "rms_fermi_velocity_1e5_m_per_s": 4.63, "resistivity_times_mean_free_path_1e-16_ohm_m2": 31.4, "lowest_plasma_frequency_eV": 0.71, "highest_plasma_frequency_eV": 3.34, "resistivity_times_mean_free_path_along_best_axis_1e-16_ohm_m2": 21.4, "resistivity_times_mean_free_path_along_worst_axis_1e-16_ohm_m2": 482, "spin_polarisation_of_current_percent": -19}, "structure": {"cell": {"a": 3.835, "c": 13.593}, "sites": [["Hf", "1a", 0, 0, 0], ["Nb", "1b", 0, 0, 0.5], ["Te", "2d", "1/3", "2/3", 0.1329], ["Te", "2d", "1/3", "2/3", 0.6292]], "relaxed_in": "r²SCAN+rVV10", "starting_structure": "a calculated one, made by putting other elements into a structure from the Materials Project or the Crystallography Open Database and relaxing it with the learned potential PET-OMat"}, "ground_state": {"method": "r²SCAN+rVV10", "program": "dft", "energy_above_hull_meV_per_atom": 41, "magnetic_order": "ferromagnetic", "kind_of_order_is_decided_in_this_method": false}, "notes_on_the_results": {"notes": ["The plasma frequency is 3.34 eV in the ab plane and 0.71 along c, with a root mean square of 2.76.", "The resistivity times λ is 21.4 × 10⁻¹⁶ Ω m² in the ab plane and 482 along c, with a harmonic mean of 31.4.", "The mean plasma frequency is 1.76 eV for the majority spin and 2.13 eV for the minority spin, which add in squares. In these sums the two spins have 0.19 and 0.20 states per eV and atom, with root-mean-square velocities of 4.21 and 5.01 × 10⁵ m/s. With one relaxation time, the current's spin polarisation is 19%, in favour of the minority spin.", "The remaining notes are on the crystal's structure and ground state.", "The magnetic order is undecided, since the lowest states are too close to rank with confidence. DFT often gives a metal weak moments that the real one lacks, so this one's may not be real."]}, "run_times": {"this_property": ["r²SCAN+rVV10 single point with band energies, 5 runs (6 atoms, 768 k-points, spin-polarised): from 9 s (bands at 69 k-points) to 50 s (bands at 320 k-points) on 16 vCPUs, summing to 2.0 min.", "BoltzTraP2, band interpolation and Boltzmann transport, 3 runs (6 atoms): from 7 s (15 bands, 69 irreducible k-points) to 11 s (15 bands, 147 irreducible k-points) on 4 vCPUs (Intel Xeon), summing to 26 s.", "Together these used 34 vCPU-minutes."]}}